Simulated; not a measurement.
{"formula": "Na2TlCl3", "space_group": "Pmc2_1", "property": "relaxed structure and formation energy", "method": {"name": "r²SCAN+rVV10", "program": "our DFT code"}, "notes": ["A learned potential took the relaxation's first steps, and DFT finished it. No distortion of lower symmetry was looked for, except any that an order of spins or orbitals brings, so the crystal may be unstable against one.", "The values with spin–orbit coupling rest on a further run, with no atom moved. All the others leave it out. In our tests on six compounds, our DFT code and VASP differed by 0.01 eV per atom on average in the coupling's effect on the formation energy.", "The hull is built from a list of measured and predicted phases of these elements, in the same method. Most of those were relaxed by a learned potential and then loosely by DFT, which in a few left the potential's cell as it was.", "Without spin–orbit coupling, which lowers free atoms of Tl, Pb, Bi and Po, the cohesive energy is too high.", "A label such as Na1 counts that element's sites, in the structure's order.", "The formation energy is relative to bcc Na, hcp Tl and Cl₂ molecules.", "Our list of phases has no other structure of this formula, so none was compared.", "Without spin–orbit coupling, the gap in r²SCAN+rVV10 of a halide of Tl or Pb is typically about 10% too narrow.", "With spin–orbit coupling a gap in r²SCAN+rVV10 is usually too narrow, so it needn't be nearer the real one than the gap without."], "structure": {"cell": {"a": 3.857, "b": 11.008, "c": 7.055}, "sites": [["Na", "2a", 0, 0.2154, 0], ["Na", "2b", 0.5, 0.4917, 0.4909], ["Tl", "2a", 0, 0.1433, 0.5034], ["Cl", "2a", 0, 0.3983, 0.7438], ["Cl", "2b", 0.5, 0.0701, 0.8408], ["Cl", "2b", 0.5, 0.3042, 0.2331]], "relaxed_in": "r²SCAN+rVV10", "before_relaxation": {"source": "a calculated one from the Alexandria database", "space_group": "Pmc2_1", "cell": {"a": 3.948, "b": 11.273, "c": 7.201}, "sites": [["Na", "2a", 0, 0.2192, 0], ["Na", "2b", 0.5, 0.4898, 0.4934], ["Tl", "2a", 0, 0.1413, 0.5063], ["Cl", "2a", 0, 0.4006, 0.7472], ["Cl", "2b", 0.5, 0.0732, 0.8426], ["Cl", "2b", 0.5, 0.3021, 0.2364]]}}, "values": {"formation_energy_eV_per_atom": -1.778, "energy_above_hull_meV_per_atom": 59, "cohesive_energy_eV_per_atom": 3.2, "band_gap_eV": 3.6, "gap_is_direct": false, "least_direct_gap_eV": 4.06, "density_g_per_cm3": 3.95, "volume_Å3_per_atom": 24.96, "magnetic_order": "none", "formation_energy_with_spin_orbit_eV_per_atom": -1.748, "band_gap_with_spin_orbit_eV": 3.29, "least_direct_gap_with_spin_orbit_eV": 3.71, "dimensions_of_bonding": 3, "is_polar": true, "nearest_neighbours_Å": {"Na–Cl": 2.71, "Tl–Cl": 3.17}, "neighbours": {"Na1": "5 Cl (1 at 2.71, 2 at 2.72 and 2 at 2.75 Å) and 2 Tl at 3.59 and 3.64 Å [NaCl₅ square pyramid]", "Na2": "6 Cl (1 at 2.75, 3 at 2.82 and 2 at 2.87 Å) [NaCl₆ octahedron, angles 85 to 98°]", "Tl": "7 Cl at 3.17 to 3.28 Å and 2 Na at 3.59 and 3.64 Å", "Cl1": "5 Na (1 at 2.71, 2 at 2.82 and 2 at 2.87 Å) and 1 Tl at 3.28 Å", "Cl2": "2 Na at 2.75 Å (89° apart) and 4 Tl (2 at 3.17 and 2 at 3.25 Å)", "Cl3": "4 Na (2 at 2.72, 1 at 2.75 and 1 at 2.82 Å) and 2 Tl at 3.24 Å"}, "shortest_distances_of_other_pairs_Å": {"Na–Na": 3.53, "Tl–Tl": 3.86}, "lowest_mixture_of_other_formulas": [{"formula": "NaCl", "space_group": "Fm-3m", "share_of_atoms": 0.667, "formation_energy_eV_per_atom": -2.147, "structure_is_from": "the Materials Project"}, {"formula": "TlCl", "space_group": "Pm-3m", "share_of_atoms": 0.333, "formation_energy_eV_per_atom": -1.214, "structure_is_from": "the Materials Project"}], "energy_above_that_mixture_meV_per_atom": 59}, "notes_on_the_results": {"notes": ["Through its 5 Cl, Na1 shares a face with 1 Tl, edges with 4 Na and 2 Tl, and corners with 4 Na (Na–Cl–Na 132 to 134°) and 6 Tl. Through its 6 Cl, Na2 shares faces with 2 Na, edges with 4 Na and 2 Tl, and corners with 8 Na (Na–Cl–Na 132 to 134°) and 4 Tl. Through its 7 Cl, Tl shares faces with 1 Na and 2 Tl, edges with 4 Na and 2 Tl, and corners with 10 Na and 4 Tl.", "The relaxed crystal is itself among the listed phases, one from Alexandria.", "No moments survive from a start with parallel spins.", "The band gap is indirect, from Γ to the zone-boundary point k = (0.5, 0.5, 0). The least direct gap lies at the zone-boundary point k = (0.5, 0, 0). Here k is in the reciprocal axes of the conventional cell."], "on_the_method": {"known_error": "On compounds with a large volume per atom in our tests, it missed measured formation enthalpies by 0.06 eV per atom and volumes by 1.7% on average. Its competing phases and elements may have used any of our builds. Put on one zero, their energies agreed within 0.13 meV per atom in nine of ten, but about one magnetic run in fifty ended in another state."}}, "run_times": {"relaxation_and_ground_state": ["The learned potential PET-MAD, first guess at the structure, which DFT may not use (12 atoms): 14 s on 4 vCPUs (AMD EPYC).", "Our DFT code, r²SCAN+rVV10 single point, 2 runs (12 atoms, 30 k-points): 5 s and 21 s (spin-polarised) on 4 vCPUs.", "Our DFT code, r²SCAN+rVV10 relaxation (12 atoms, 30 k-points, 6 steps): 14 s on 4 vCPUs (Intel Xeon).", "Our DFT code, r²SCAN+rVV10 relaxation (12 atoms, 120 k-points, 2 steps): 12 s on 16 vCPUs (Intel Xeon).", "Our DFT code, r²SCAN+rVV10 single point with band energies (12 atoms, 30 k-points, bands at 73 k-points): 7 s on 16 vCPUs (AMD EPYC).", "Our DFT code, r²SCAN+rVV10 single point with band energies, 2 runs (12 atoms, 30 k-points): 8 s (bands at 8 k-points) and 18 s (bands at 20 k-points) on 4 vCPUs.", "Our DFT code, r²SCAN+rVV10+SOC single point with band energies, 2 runs (12 atoms, 30 k-points): 10 s (bands at 13 k-points) and 17 s (with a search for the band edges over many further k-points) on 16 vCPUs (Intel Xeon).", "Together these used 18 vCPU-minutes."]}}